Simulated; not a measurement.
{"material": "amorphous SiO₂/largely crystalline HfO₂ with an oxide layer of 75% Zr and 25% Hg", "family": "dipole layers between amorphous silica and largely crystalline hafnia", "design": {"dopant": "Zr", "codopant": "Hg", "share": 25}, "added_cations_1e14_per_cm2": {"Hg": 1.81, "Zr": 5.44}, "method": "Learned potentials made this structure. NEP89 quenched the two films, and PET-MAD relaxed them, and then, with every mass set to 25 u, melted the middle of the stack at 5000 K, held it at 3200 K for 4.5 ps, cooled it to 1400 K in 9 ps and then to 100 K, and relaxed it. r²SCAN at 500 eV (PAW, Γ point, dipole correction) then relaxed it for up to 12 steps, towards 0.12 eV/Å. Atoms tagged 0 stayed where the potentials put them, and those tagged 2 moved as one body. The undoped stacks' and crystalline oxides' values were calculated beforehand in the DFT code, with the same PAW files. A threshold shift is the vacuum step of a blank, which is the same stack with a layer of HfO₂, less this stack's.", "check_against_measurements": "This method missed its check: for six elements, differences between mean shifts were 0.32 V off, where 0.25 was allowed and predicting no change gives 0.44. That supports a large change's direction, and not its size. The other quantities are unchecked. No measured shift was compared for Hg. No measured shift was compared for Zr.", "limits": "There is no silicon channel, gate metal or fixed charge, and the layer was put at the interface by hand. The potentials have no explicit long-range electrostatics. PET-MAD's energies favour large dipoles more than r²SCAN's do, so it probably exaggerates differences between layers. The slab's free faces can set its gap. The melt's height is fixed by an assumed volume for each oxide, which the added thickness mostly repeats.", "note": "This is one small glass. Its step scatters from glass to glass by 0.6 to 1.2 V, depending on the layer, so only the mean of many is a prediction. A state's shares are as the DFT code divides it among the atoms, and another division would give other shares.", "zero_of_the_shifts": "The blank only adds HfO₂ to HfO₂, which should shift nothing, yet its vacuum step lies 0.26 ± 0.05 V from that of the stack with no layer, for an unknown cause. So the zero of these shifts is unsure by about that much, and those from the blank were mostly more negative than the measured ones.", "threshold_shift_of_all_cells_V": {"mean": -0.465, "standard_error": 0.078, "cells": 104, "mean_from_the_stack_with_no_layer": -0.166}, "r2SCAN": {"vacuum_step_hafnia_less_silica_eV": -0.144, "slab_gap_eV": 2.337, "highest_filled_state_shares": {"O": 0.95, "Si": 0.04, "Hf": 0.0, "Zr": 0.0, "Hg": 0.01}, "lowest_empty_state_shares": {"O": 0.49, "Si": 0.05, "Hf": 0.0, "Zr": 0.02, "Hg": 0.44}, "threshold_shift_V": -0.309, "largest_force_left_eV_per_angstrom": 0.059, "dopants": {"Hg": {"effective_coordination_number": 3.32, "oxygen_bond_angstrom": 2.207, "share_of_its_oxygens_on_Si": 0.86, "share_of_its_oxygens_on_Hf": 0.14}, "Zr": {"effective_coordination_number": 4.65, "oxygen_bond_angstrom": 2.037, "share_of_its_oxygens_on_Si": 0.26, "share_of_its_oxygens_on_Hf": 0.65}}, "Si_O_Si_bridges": 43, "oxygens_on_one_Si": 11, "O_O_bonds": 0}, "structure_from_the_learned_potentials": {"cell_angstrom": [10.5, 10.5, 30.0], "elements": "O O Si Si Si O O O Si O O Si O O Si O Si O Si Si O O O O O Si O Si O O O O Si O Si Si O O Si O O O O Si O O O O O O Si O O Si O O O O O O Si O Si O Si Si O O O Si Si O O O O O O O Hf O O Hf O Hf O Hf Hf O Hf O Hf Hf O O Hf O O O Hf O O O O O O Hf O O Hf O O Hf O O Hf O Hf O Hf O Hf Hf Hf O Hf O Hf O O O Hf O O O O O O O O O Hf O O Hf O O O Zr Zr O Zr Zr O O O O O O O Zr Zr O O Hg O Hg", "tags": "1110001110011001101110100001111000000010001001111010111100111110101110002211112111212211122112112221222112211121111121111221221112121211221111121111111111111111111111", "positions_angstrom": [[3.732, 9.097, 10.375], [5.901, 10.235, 11.348], [0.755, 6.414, 11.439], [5.177, 0.056, 7.185], [10.236, 8.836, 7.57], [8.065, 0.122, 8.884], [2.967, 3.898, 12.484], [8.918, 9.838, 11.274], [5.487, 6.66, 12.081], [1.141, 4.42, 7.964], [4.697, 5.555, 6.004], [1.523, 3.356, 11.977], [1.577, 0.002, 10.772], [2.021, 5.082, 5.599], [1.091, 3.98, 6.398], [1.356, 6.202, 12.968], [1.273, 6.897, 14.407], [6.965, 6.523, 7.147], [9.375, 10.435, 9.841], [4.805, 4.868, 9.792], [1.058, 6.165, 9.787], [5.476, 10.496, 8.748], [8.049, 6.71, 9.559], [4.266, 1.364, 6.785], [8.49, 2.088, 7.155], [3.159, 6.142, 6.13], [2.283, 10.496, 5.814], [4.78, 10.354, 10.202], [0.502, 4.553, 11.522], [1.768, 2.627, 10.534], [5.168, 3.73, 10.903], [9.384, 10.019, 6.774], [2.674, 8.983, 6.328], [4.204, 9.258, 6.905], [2.622, 1.268, 6.798], [8.585, 3.684, 6.811], [8.774, 4.814, 7.991], [2.877, 6.382, 7.717], [2.281, 1.217, 9.97], [6.706, 0.15, 6.578], [2.934, 7.616, 5.446], [1.292, 8.655, 7.159], [2.813, 9.55, 12.857], [8.154, 0.487, 7.306], [1.854, 2.555, 6.219], [7.095, 7.078, 11.996], [3.225, 4.689, 9.578], [4.516, 9.497, 14.914], [3.863, 1.185, 10.372], [9.471, 7.399, 7.378], [5.898, 2.849, 14.821], [7.084, 4.106, 6.22], [7.768, 9.22, 14.414], [2.374, 9.2, 11.31], [8.03, 4.618, 11.148], [5.18, 5.328, 12.948], [10.009, 3.853, 5.965], [5.543, 4.683, 8.368], [1.442, 7.941, 11.296], [9.654, 6.753, 11.626], [8.242, 6.243, 11.104], [0.027, 7.948, 14.562], [3.708, 8.62, 13.857], [2.164, 1.002, 8.357], [4.564, 3.912, 12.413], [2.068, 5.464, 8.78], [0.828, 2.374, 13.053], [10.059, 1.384, 9.877], [3.06, 1.763, 14.872], [8.352, 6.4, 8.01], [6.032, 5.204, 6.894], [10.206, 9.215, 9.151], [9.388, 3.298, 22.91], [1.882, 10.159, 22.291], [9.463, 4.419, 17.182], [10.498, 8.595, 20.024], [4.802, 7.878, 12.864], [1.948, 10.376, 16.221], [3.325, 8.559, 22.739], [2.11, 7.69, 18.35], [7.356, 4.811, 20.695], [8.589, 9.044, 18.897], [9.966, 8.643, 24.554], [5.846, 3.659, 21.522], [1.913, 1.564, 24.216], [3.094, 1.522, 22.553], [7.725, 4.452, 16.235], [6.941, 4.735, 18.054], [4.011, 0.537, 16.085], [4.142, 3.341, 22.705], [8.699, 1.38, 22.705], [3.447, 1.374, 19.164], [0.386, 5.663, 18.776], [6.823, 4.715, 23.45], [6.04, 10.208, 21.502], [2.157, 1.787, 20.761], [9.779, 6.993, 22.668], [7.225, 7.706, 24.481], [5.95, 6.579, 23.529], [5.015, 5.659, 21.679], [9.893, 10.134, 22.414], [1.517, 3.515, 22.416], [1.994, 8.61, 24.369], [10.14, 1.704, 21.184], [9.87, 0.636, 15.71], [0.639, 6.885, 24.129], [1.736, 6.774, 22.431], [5.746, 8.738, 19.882], [6.228, 6.793, 20.349], [2.263, 5.065, 20.651], [1.905, 4.99, 24.439], [9.907, 2.147, 17.649], [2.062, 10.306, 19.224], [1.334, 2.878, 18.598], [0.567, 0.031, 20.648], [10.083, 0.246, 18.581], [8.732, 5.202, 22.67], [8.004, 7.104, 19.251], [0.722, 3.454, 20.465], [4.16, 2.226, 17.506], [1.292, 6.792, 20.253], [3.036, 5.135, 22.73], [0.525, 3.347, 24.11], [7.878, 9.99, 20.486], [8.395, 8.502, 23.076], [9.908, 1.382, 24.398], [3.978, 8.327, 18.94], [9.981, 5.157, 20.963], [4.891, 6.494, 18.83], [7.392, 10.296, 23.074], [4.847, 4.207, 17.959], [9.929, 5.173, 24.45], [9.381, 3.15, 19.353], [5.409, 8.35, 22.292], [7.46, 6.957, 22.053], [3.041, 8.074, 20.735], [3.954, 6.726, 23.791], [4.32, 10.483, 22.977], [1.046, 5.791, 15.549], [4.802, 3.381, 19.798], [8.808, 5.069, 19.157], [6.891, 1.988, 21.884], [2.72, 7.623, 14.663], [0.7, 10.232, 24.004], [7.937, 6.296, 15.581], [4.17, 10.097, 17.931], [7.797, 9.585, 17.033], [7.879, 0.592, 15.602], [7.429, 9.762, 12.475], [0.694, 2.859, 16.14], [8.853, 8.007, 15.633], [1.075, 9.323, 17.68], [3.138, 4.92, 17.432], [7.851, 1.036, 13.301], [4.634, 0.815, 20.591], [9.924, 8.216, 17.363], [5.189, 2.795, 13.375], [5.558, 3.967, 15.956], [8.046, 2.168, 16.935], [1.248, 4.685, 17.149], [1.152, 1.461, 14.83], [7.465, 3.283, 14.573], [5.081, 6.31, 10.533], [9.816, 3.452, 9.89], [5.86, 1.337, 15.423], [7.989, 2.866, 12.307]]}, "structure_after_r2SCAN": {"cell_angstrom": [10.5, 10.5, 30.0], "elements": "O O Si Si Si O O O Si O O Si O O Si O Si O Si Si O O O O O Si O Si O O O O Si O Si Si O O Si O O O O Si O O O O O O Si O O Si O O O O O O Si O Si O Si Si O O O Si Si O O O O O O O Hf O O Hf O Hf O Hf Hf O Hf O Hf Hf O O Hf O O O Hf O O O O O O Hf O O Hf O O Hf O O Hf O Hf O Hf O Hf Hf Hf O Hf O Hf O O O Hf O O O O O O O O O Hf O O Hf O O O Zr Zr O Zr Zr O O O O O O O Zr Zr O O Hg O Hg", "tags": "1110001110011001101110100001111000000010001001111010111100111110101110002211112111212211122112112221222112211121111121111221221112121211221111121111111111111111111111", "positions_angstrom": [[3.852, 9.136, 10.408], [6.012, 10.383, 11.358], [0.878, 6.418, 11.466], [5.177, 0.056, 7.185], [10.236, 8.836, 7.57], [8.065, 0.122, 8.884], [3.111, 3.85, 12.512], [8.975, 9.95, 11.284], [5.604, 6.72, 12.042], [1.141, 4.42, 7.964], [4.697, 5.555, 6.004], [1.654, 3.366, 12.002], [1.652, -0.011, 10.784], [2.021, 5.082, 5.599], [1.091, 3.98, 6.398], [1.546, 6.214, 12.976], [1.563, 6.952, 14.403], [6.965, 6.523, 7.147], [9.402, 10.461, 9.812], [4.832, 4.914, 9.801], [1.072, 6.179, 9.786], [5.476, 10.496, 8.748], [8.124, 6.736, 9.564], [4.266, 1.364, 6.785], [8.49, 2.088, 7.155], [3.159, 6.142, 6.13], [2.283, 10.496, 5.814], [4.861, 10.415, 10.234], [0.645, 4.574, 11.555], [1.817, 2.626, 10.549], [5.255, 3.798, 10.91], [9.384, 10.019, 6.774], [2.674, 8.983, 6.328], [4.204, 9.258, 6.905], [2.622, 1.268, 6.798], [8.585, 3.684, 6.811], [8.774, 4.814, 7.991], [2.877, 6.382, 7.717], [2.319, 1.215, 9.969], [6.706, 0.15, 6.578], [2.934, 7.616, 5.446], [1.292, 8.655, 7.159], [2.961, 9.608, 12.861], [8.154, 0.487, 7.306], [1.854, 2.555, 6.219], [7.222, 7.027, 11.99], [3.246, 4.731, 9.602], [4.778, 9.642, 14.832], [3.905, 1.226, 10.36], [9.471, 7.399, 7.378], [6.218, 2.991, 14.829], [7.084, 4.106, 6.22], [8.051, 9.312, 14.43], [2.493, 9.219, 11.332], [8.205, 4.629, 11.106], [5.208, 5.437, 12.939], [10.009, 3.853, 5.965], [5.543, 4.683, 8.368], [1.612, 7.925, 11.298], [9.779, 6.776, 11.654], [8.381, 6.26, 11.096], [0.358, 8.043, 14.55], [3.946, 8.729, 13.824], [2.164, 1.002, 8.357], [4.701, 3.969, 12.441], [2.068, 5.464, 8.78], [0.967, 2.389, 13.081], [10.175, 1.367, 9.697], [3.352, 1.859, 14.863], [8.352, 6.4, 8.01], [6.032, 5.204, 6.894], [10.206, 9.215, 9.151], [9.786, 3.351, 22.926], [2.28, 10.212, 22.307], [9.824, 4.486, 17.224], [10.89, 8.667, 20.006], [5.031, 8.016, 12.799], [2.294, 10.481, 16.26], [3.723, 8.612, 22.755], [2.499, 7.769, 18.352], [7.735, 4.88, 20.713], [8.981, 9.098, 18.941], [10.364, 8.696, 24.57], [6.239, 3.712, 21.53], [2.311, 1.617, 24.232], [3.492, 1.576, 22.569], [8.089, 4.535, 16.274], [7.295, 4.837, 18.074], [4.335, 0.67, 16.081], [4.54, 3.394, 22.721], [9.097, 1.433, 22.721], [3.864, 1.443, 19.188], [0.737, 5.779, 18.786], [7.221, 4.768, 23.466], [6.432, 10.288, 21.538], [2.548, 1.854, 20.756], [10.177, 7.046, 22.684], [7.623, 7.759, 24.497], [6.348, 6.632, 23.545], [5.4, 5.718, 21.702], [10.291, 10.187, 22.43], [1.915, 3.568, 22.432], [2.392, 8.664, 24.385], [10.542, 1.76, 21.202], [10.182, 0.669, 15.701], [1.037, 6.938, 24.145], [2.134, 6.828, 22.447], [6.106, 8.843, 19.909], [6.584, 6.898, 20.399], [2.639, 5.123, 20.649], [2.303, 5.043, 24.455], [10.262, 2.243, 17.71], [2.503, 10.331, 19.266], [1.653, 2.981, 18.61], [0.97, 0.096, 20.673], [10.494, 0.336, 18.615], [9.13, 5.256, 22.686], [8.375, 7.188, 19.296], [1.087, 3.516, 20.501], [4.475, 2.336, 17.504], [1.692, 6.852, 20.267], [3.434, 5.188, 22.746], [0.923, 3.4, 24.126], [8.287, 10.038, 20.529], [8.793, 8.555, 23.092], [10.306, 1.435, 24.414], [4.346, 8.444, 18.957], [10.37, 5.214, 20.98], [5.263, 6.601, 18.861], [7.79, 10.349, 23.09], [5.195, 4.33, 17.982], [10.327, 5.226, 24.466], [9.724, 3.222, 19.397], [5.807, 8.404, 22.308], [7.853, 7.016, 22.072], [3.438, 8.126, 20.754], [4.352, 6.779, 23.807], [4.718, 10.536, 22.993], [1.366, 5.875, 15.573], [5.193, 3.452, 19.8], [9.174, 5.159, 19.184], [7.282, 2.041, 21.894], [3.031, 7.657, 14.61], [1.098, 10.285, 24.02], [8.334, 6.392, 15.658], [4.578, 10.21, 17.914], [8.148, 9.672, 17.077], [8.197, 0.663, 15.666], [7.528, 9.905, 12.542], [1.022, 2.924, 16.162], [9.198, 8.119, 15.642], [1.454, 9.396, 17.718], [3.482, 5.042, 17.45], [8.043, 1.147, 13.332], [5.028, 0.915, 20.64], [10.292, 8.328, 17.359], [5.457, 2.932, 13.404], [5.892, 4.081, 15.989], [8.408, 2.278, 16.917], [1.593, 4.768, 17.175], [1.442, 1.519, 14.856], [7.76, 3.474, 14.54], [5.151, 6.365, 10.506], [9.924, 3.414, 9.943], [6.194, 1.472, 15.431], [8.201, 2.936, 12.318]]}, "run_times": ["melt and quench of 2 cells with the learned potential PET-MAD, 64 runs (166 atoms): 2,075 to 6,027 s each on 4 vCPUs (AMD EPYC, Intel Xeon).", "r²SCAN relaxation, 120 runs (166 atoms): 161 to 1,134 s each on 16 vCPUs (AMD EPYC, Intel Xeon).", "HSE06 single point, 3 runs (166 atoms): 475 to 554 s each on 16 vCPUs (AMD EPYC)."]}